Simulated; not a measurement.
{"formula": "MgMn2WO6", "space_group": "P2_1/c", "property": "refractive index and optical absorption", "method": {"name": "r²SCAN+U by independent particles, moved to HSE06's gap, without excitons, local fields, phonons or spin–orbit coupling", "program": "dft", "known_error": "We have no test on magnets, and in our tests on 54 other crystals with direct gaps over 1.2 eV, it missed the refractive index measured below the gap by 3% on average."}, "notes": ["In a magnet one shift for all transitions is crude, and those within an ion's own shell, which colour many such crystals, are missing. If p, d or f levels of W form a band edge, spin–orbit coupling mixes them, which can brighten a weak or forbidden transition, though not one that parity forbids.", "Spin–orbit coupling, which is left out, narrows the band gap by an estimated 0.11 eV, and may move the onsets by as much.", "The onsets share the error of HSE06's gap. In our tests on 44 magnetic insulators of 3d metals, HSE06 missed the measured gap, mostly an edge of absorption, by 0.7 eV on average, and was usually too wide.", "Coordinates of k are in the reciprocal axes of the conventional cell.", "The remaining notes are on the crystal's structure and ground state.", "In our tests on oxides of divalent Mn or Ni, the gap in r²SCAN with a U was mostly too narrow, by up to 1.8 eV.", "With spin–orbit coupling a gap in r²SCAN+U is usually too narrow, so it needn't be nearer the real one than the gap without.", "r²SCAN+U can choose the wrong magnetic order, or give one to a crystal that really has none."], "values": {"refractive_index_at_long_wavelengths": 2.19, "electronic_permittivity": 4.8, "refractive_index_at_589_nm": 2.29, "refractive_index_at_589_nm_by_polarisation": {"at 56° from a": 2.25, "along b": 2.29, "at 22° from c": 2.31}, "birefringence_at_long_wavelengths": 0.052, "birefringence_at_589_nm": 0.059, "abbe_number": 15, "onset_of_direct_absorption_at_1_per_μm_eV": 3.51, "onset_above_band_gap_eV": 0.12, "onset_of_direct_absorption_at_10_per_μm_eV": 3.66, "direct_absorption_at_589_nm_per_μm": 0, "efficiency_of_an_ideal_solar_cell_0.5_μm_thick_by_direct_absorption_percent": 1.2}, "structure": {"cell": {"a": 5.212, "b": 5.395, "c": 9.237, "beta": 124.37}, "sites": [["Mg", "2a", 0, 0, 0], ["Mn", "4e", 0.2578, 0.0499, 0.7472], ["W", "2d", 0.5, 0, 0.5], ["O", "4e", 0.1433, 0.0559, 0.2618], ["O", "4e", 0.2521, 0.6816, 0.0563], ["O", "4e", 0.3963, 0.2011, 0.0692]], "relaxed_in": "r²SCAN+U (U = 1.7 eV on Mn and 3 eV on W)", "starting_structure": "a calculated one from the Open Quantum Materials Database"}, "ground_state": {"method": "r²SCAN+U", "program": "dft", "energy_above_hull_meV_per_atom": 22, "magnetic_order": "antiferromagnetic"}, "notes_on_the_results": {"notes": ["Every transition is moved up by 0.82 eV, which makes the least direct gap 3.47 eV, as in HSE06. The band gap in HSE06 is 3.39 eV, and without phonons nothing is absorbed between the two.", "The transition across r²SCAN+U's least direct gap, at the zone-boundary point k = (0.5, 0, −1), is forbidden or nearly so: its Kane energy 2|p|²/m is under 0.01 eV. The first transition at that point whose mean Kane energy is 1 eV or more lies 1.91 eV higher.", "The polarisations' onsets lie close together: their spread, from where one reaches 1 per μm to where all do, is 0.06 eV.", "Up to 10 eV, the mean ε₂, smoothed by 0.1 eV, has peaks of 4.2 at 4.1 eV, 4.5 at 5.7 eV and 3.8 at 7.8 eV."]}, "run_times": {"this_property": ["HSE06 single point with band energies (20 atoms, 36 k-points, bands at 10 k-points, spin-polarised): 49 s on 16 vCPUs (AMD EPYC).", "r²SCAN+U single point with independent-particle optics (20 atoms, 200 k-points, 100-point k-mesh for the optics, 171 bands, k·p interpolation between the k-points, spin-polarised): 91 s on 16 vCPUs (AMD EPYC).", "r²SCAN+U single point with independent-particle optics (20 atoms, 200 k-points, 1 k-point for the optics, 60 empty bands, spin-polarised): 67 s on 16 vCPUs (AMD EPYC).", "Together these used 55 vCPU-minutes."]}}